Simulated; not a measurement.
{"formula": "Cd2Mn3O8", "space_group": "C2/m", "property": "band gap", "method": {"name": "HSE06, without phonons or spin–orbit coupling", "program": "dft", "known_error": "In our tests on 44 magnetic insulators of 3d metals, HSE06 missed the measured gap, mostly an edge of absorption, by 0.7 eV on average, and was usually too wide."}, "notes": ["The least direct gap is taken within one spin.", "HSE06's band edges were sought on its k-mesh, at points where the ground state's bands lie at or near their edges, and where its own levels pointed to a narrower gap. So a place that symmetry doesn't fix is usually taken from those bands, and is only rough.", "Excitations within a partly filled d shell can absorb light far below this gap.", "Coordinates of k are in the reciprocal axes of the conventional cell.", "The remaining notes are on the crystal's structure and ground state.", "r²SCAN+U can choose the wrong magnetic order, or give one to a crystal that really has none."], "caution": "The crystal's structure or ground state is in some doubt; see the notes after the results.", "values": {"band_gap_eV": 3.01, "gap_type": "indirect, but nearly direct", "valence_top_at": "near k = (0.21, 0, −0.22)", "conduction_bottom_at": "near k = (0.2, 0, −0.4)", "least_direct_gap_eV": 3.04, "least_direct_gap_at": "near k = (0.25, 0, −0.39)", "sizes_of_the_largest_moments_within_atomic_spheres_μB": {"Mn": 2.68}}, "structure": {"cell": {"a": 10.789, "b": 5.817, "c": 4.944, "beta": 109.08}, "sites": [["Cd", "4i", 0.2789, 0, 0.8394], ["Mn", "2a", 0, 0, 0], ["Mn", "4h", 0, 0.2585, 0.5], ["O", "4i", 0.0973, 0, 0.4013], ["O", "4i", 0.3966, 0, 0.5483], ["O", "8j", 0.1027, 0.2225, 0.8891]], "relaxed_in": "r²SCAN+U (U = 1.7 eV on Mn)", "starting_structure": "a measured one from the Crystallography Open Database"}, "ground_state": {"method": "r²SCAN+U", "program": "dft", "energy_above_hull_meV_per_atom": 0, "band_gap_eV": 1.8, "magnetic_order": "ferromagnetic", "kind_of_order_is_decided_in_this_method": false}, "notes_on_the_results": {"notes": ["At their nearest, the two edges' k-points lie 0.24 Å⁻¹ apart.", "Both edges belong to the majority spin.", "The remaining notes are on the crystal's structure and ground state.", "The magnetic order is undecided, since the lowest states are too close to rank with confidence.", "The gap depends on the order: in r²SCAN+U and on the same k-points, another state, with opposed spins and no net moment, has a gap that is 0.27 eV wider."]}, "run_times": {"this_property": ["HSE06 single point with band energies (13 atoms, 48 k-points, bands at 7 k-points, spin-polarised): 39 s on 16 vCPUs (AMD EPYC)."]}}